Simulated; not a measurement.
{"formula": "MgAg2Zn", "space_group": "Fm-3m", "property": "phonon-limited electrical resistivity", "method": {"name": "Harmonic phonons and their coupling to the electrons by linear response in r²SCAN, without spin–orbit coupling, and then the Boltzmann equation, whose result our own script scales to the converged plasma energy", "program": "dft", "known_error": "In our tests it gave 0.35 to 1.6 times the measured resistivities of 37 compounds, and typically 0.85 times."}, "notes": ["The mesh of phonons stands for a supercell 14 Å wide. The electrons' smearing of 0.4 eV, with which the phonons were calculated, can hide a weak charge-density wave. For the sums over the Fermi surface, the phonons and their coupling were interpolated onto a much denser mesh.", "The wire is a square one along an edge of the cubic cell, whose walls scatter every electron diffusely. Wires in other directions may differ: in our two tests on cubic metals, they gave up to 7% more in NiAl, and about twice as much in ReO₃.", "In our tests on 20 superconductors, λ in r²SCAN was typically 1.5 times the value inferred from experiment."], "caution": "Some of these results are doubtful; see the notes after them.", "values": {"resistivity_300K_microohm_cm": 4.8, "resistivity_rise_300K_percent_per_K": 0.35, "resistivity_77K_microohm_cm": 0.97, "resistivity_of_8nm_wire_along_best_of_three_axes_300K_microohm_cm": 15, "current_weighted_mean_free_path_300K_nm": 19, "drude_lifetime_300K_fs": 13, "electronic_thermal_conductivity_by_wiedemann_franz_300K_W_per_m_K": 150, "plasma_energy_eV": 8.9, "root_mean_square_fermi_speed_1e6_m_per_s": 1.42, "states_of_both_spins_at_fermi_level_per_eV_per_atom": 0.25, "electron_phonon_coupling_lambda": 0.32, "transport_electron_phonon_coupling": 0.33, "phonon_energy_below_which_half_of_the_transport_coupling_lies_meV": 9.5, "phonon_energy_below_which_half_of_the_resistivity_at_77K_lies_meV": 8.6}, "structure": {"cell": {"a": 6.421}, "sites": [["Mg", "4a", 0, 0, 0], ["Ag", "8c", 0.25, 0.25, 0.25], ["Zn", "4b", 0.5, 0.5, 0.5]], "relaxed_in": "r²SCAN", "starting_structure": "a measured one from the Crystallography Open Database"}, "ground_state": {"method": "r²SCAN", "program": "dft", "energy_above_hull_meV_per_atom": 4, "magnetic_order": "none"}, "notes_on_the_results": {"notes": ["In μΩ cm, the resistivity is 1207 times the transport coupling, λ_tr, over the square of the plasma energy in eV, times 0.98 for how fully 300 K excites the phonons, and times 0.99 for the rest: the current favours the states that scatter least, and the bands change within kT of the Fermi level. The rise with temperature and the value at 77 K are by Ziman's formula, which at 77 K lay 10 to 80% above the full Boltzmann equation in our tests.", "The mean free path isn't scaled to the converged plasma energy, and its convergence with the mesh for the Fermi surface wasn't checked. With an eighth of the points on the mesh for the Fermi surface, the resistivity comes out within 1%, and the wire's differs by under 1%. The full mesh's density of states is within 3% of the converged one. The phonons' own mesh wasn't refined. The phonons were calculated directly at none of the wavevectors that would double the primitive cell, so an instability there could be missed."]}, "run_times": {"this_property": ["r²SCAN single point (4 atoms, 5×5×5 k-mesh): 4 s on 4 vCPUs (AMD EPYC).", "r²SCAN relaxation, 2 runs (4 atoms, 2 steps): 6 s (8×8×8 k-mesh) and 9 s (15×15×15 k-mesh) on 4 vCPUs (AMD EPYC).", "r²SCAN DFPT electron–phonon coupling with its ground state, Boltzmann resistivity and Eliashberg equations (4 atoms, 9×9×9 k-mesh, 3×3×3 q-mesh, 22×22×22 fine k- and q-mesh): 7.7 min on 16 vCPUs (AMD EPYC).", "Together these used 2.1 vCPU-hours."]}}